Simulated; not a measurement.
{"formula": "Tl2ZrS3", "space_group": "P2_1/m", "property": "band gap", "method": {"name": "HSE06, without phonons or spin–orbit coupling, but for the values that name the coupling", "program": "dft", "known_error": "In our tests on 150 semiconductors to which it gave 1 to 4 eV, HSE06 missed the measured gap by 0.3 eV on average, and was up to about 1 eV too narrow in ionic ones."}, "notes": ["The change that spin–orbit coupling makes to the gap is from HSE06 made self-consistent with it.", "Coordinates of k are in the reciprocal axes of the conventional cell."], "structure": {"cell": {"a": 7.897, "b": 3.77, "c": 10.273, "beta": 97.35}, "sites": [["Tl", "2e", 0.0628, 0.25, 0.1609], ["Tl", "2e", 0.7508, 0.25, 0.5032], ["Zr", "2e", 0.4118, 0.25, 0.8353], ["S", "2e", 0.1358, 0.25, 0.6916], ["S", "2e", 0.456, 0.25, 0.2873], ["S", "2e", 0.6896, 0.25, 0.0154]], "relaxed_in": "r²SCAN+rVV10", "starting_structure": "a measured one from the Crystallography Open Database"}, "values": {"band_gap_eV": 1.42, "gap_type": "direct", "valence_top_at": "zone-boundary point k = (0.5, 0, −0.5)", "conduction_bottom_at": "zone-boundary point k = (0.5, 0, −0.5)", "least_direct_gap_eV": 1.42, "band_gap_with_spin_orbit_eV": 1.4, "gap_type_with_spin_orbit": "indirect, but nearly direct", "least_direct_gap_with_spin_orbit_eV": 1.41}, "ground_state": {"method": "r²SCAN+rVV10", "program": "dft", "energy_above_hull_meV_per_atom": 0, "band_gap_eV": 1.02, "band_gap_with_spin_orbit_eV": 1.01, "magnetic_order": "none"}, "notes_on_the_results": {"notes": ["The conduction bands are as low at a point near k = (0.25, 0, 0.33), to within 0.01 eV."]}, "run_times": {"this_property": ["HSE06 single point with band energies, 2 runs (12 atoms): 15 s (18 k-points, bands at 2 k-points) and 37 s (70 k-points, bands at 8 k-points) on 16 vCPUs (AMD EPYC).", "HSE06+SOC single point with band energies (12 atoms, 18 k-points, bands at 2 k-points): 97 s on 16 vCPUs (AMD EPYC).", "Together these used 40 vCPU-minutes."]}}